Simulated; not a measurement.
{"material": "amorphous Si₇₄Al₂₆ oxide", "nominal_atomic_percent": {"Al": 9.06, "O": 65.16, "Si": 25.78}, "how_its_cells_were_made": "The learned potential PET-MAD-S 1.6 cooled 6 melts of about 100 atoms (starting temperature 4300 to 4500 K) at 94 to 99 K/ps, with its pressure corrected to DFT's, to 45% of their starting temperature, and then to 300 K in a few ps. VASP, in r²SCAN+rVV10 without spin, then relaxed each glass's atoms and volume at 0 K. Springs kept the hot anions from pairing. So fast a quench leaves more disorder than a real glass has, and the composition may really crystallise or unmix.", "cells": 6, "density": {"method": "The volume that VASP's r²SCAN+rVV10 gave after the learned potential's quench.", "known_error": "It was 4% from the measured density (root mean square) in 45 oxide glasses and dense films.", "caution": "Some of these results are doubtful; see the notes after them.", "g_per_cm3": 2.33, "notes_on_the_results": {"caution": ["In cell 2, 11% of the volume lies over 2.2 Å from any atom, where another cell of this glass has 4%. Such holes can put the density, the conductivity and the dielectric constants far under a dense film's."]}}, "thermal_conductivity": {"method": "Calculated by the harmonic theory of Allen and Feldman, in r²SCAN+rVV10 without spin, by our plane-wave PAW DFT code. That relaxed each cell's atoms again at its volume, to 0.003 eV/Å, and found its force constants by perturbation theory, at 500 eV and Γ. They were interpolated to 4×4×4 wavevectors, with the long-ranged forces of the Born charges. A mode's diffusivity sums its couplings to the others by the heat flux, and we gave that sum's delta function a Gaussian's standard deviation of 1.4 to 1.5 meV, which is four spacings of the lower half of the modes. The modes have Bose–Einstein statistics, and the structure is frozen at every temperature. Anharmonicity, the long free paths of sound waves, any electrons' heat and a film's interfaces are left out.", "known_error": "It usually reads low, and it failed its check on films. For about 55 bulk oxide glasses at room temperature, it gave a median 0.8 of the measured value, and 0.65 to 1.1 for eight in ten. About a quarter of those were measured as diffusivities, which we multiplied by our own heat capacities. For 19 oxide and nitride films the median was 0.8 too, but that range was 0.5 to 1.6, and it predicted the changes between one laboratory's films no better than assuming none. In–Zn and In–Ga–Zn oxides read 0.45 to 0.75, and no oxide of Hf or Zr could be checked. Other temperatures are nearly unchecked, and the cold values can be much lower still, as Si₃N₄'s was at 100 K.", "numerical_tests": "In tests on three to fourteen oxide cells each, other k-points, a higher cutoff or HSE06 moved the value at 300 K by under 2%. Twice the atoms moved Al₂O₃'s by 2%, and SiO₂'s by −1 ± 8%. VASP's force constants, with our own sum, agreed within 3% in two cells.", "at_300_k_w_per_m_k": 0.902, "its_standard_error_over_the_cells": 0.03, "by_cell_at_300_k_w_per_m_k": {"1": 0.996, "2": 0.784, "3": 0.836, "4": 0.969, "5": 0.93, "6": 0.896}, "thermal_diffusivity_at_300_k_mm2_per_s": 0.518, "by_temperature_w_per_m_k": {"100 K": 0.436, "150 K": 0.613, "200 K": 0.739, "250 K": 0.832, "300 K": 0.902, "400 K": 0.999, "500 K": 1.06, "600 K": 1.1}}, "minimum_thermal_conductivity": {"method": "Cahill and Pohl's formula, for comparison, with the speeds of sound from Voigt's averages of VASP's r²SCAN+rVV10 elastic constants. For those a learned potential proposed how the ions follow a strain.", "known_error": "For about 75 oxides and nitrides, the value at 300 K was a median 1.0 times the measured one, and 0.7 to 1.6 for eight in ten. Such cells' Young's moduli average about a fifth under the measured ones, so the speeds are probably a tenth low.", "longitudinal_and_transverse_speeds_km_per_s": [6.04, 3.63], "at_300_k_w_per_m_k": 1.1, "at_high_temperature_w_per_m_k": 1.3}, "thermodynamics": {"method": "Our harmonic sums over the same r²SCAN+rVV10 modes of our DFT code, at constant volume.", "known_error": "They weren't checked against measurements. They leave out anharmonicity, expansion, the glass transition and the configurational entropy.", "heat_capacity_j_per_g_k": {"100 K": 0.263, "150 K": 0.417, "200 K": 0.548, "250 K": 0.657, "300 K": 0.748, "400 K": 0.887, "500 K": 0.98, "600 K": 1.04}, "vibrational_entropy_at_300_k_j_per_k_and_mole_of_atoms": 14.2, "zero_point_energy_mev_per_atom": 101.0}, "vibrations": {"method": "Our sums over the same harmonic r²SCAN+rVV10 modes and Allen–Feldman diffusivities of our DFT code, with the cells pooled. A participation ratio is 1 where all atoms share a mode's energy equally.", "known_error": "They weren't checked against measurements. In four cells of various glasses, VASP's wavenumbers agreed within about 5 cm⁻¹ (root mean square). So small a cell describes the lowest band poorly, and overstates a localised mode's participation ratio.", "columns": ["per cent of the modes", "their mean diffusivity in mm²/s", "per cent of the conductivity at 300 K", "their mean participation ratio at Γ", "per cent of the infrared intensity at Γ, by the Born charges of every cell"], "by_wavenumber_per_cm": {"0 to 100": [5.7, 0.926, 16.6, 0.48, 0.1], "100 to 200": [11.6, 0.76, 27.0, 0.5, 0.5], "200 to 300": [12.7, 0.576, 20.8, 0.47, 1.7], "300 to 400": [13.2, 0.45, 15.2, 0.48, 5.5], "400 to 500": [11.4, 0.33, 8.4, 0.44, 9.2], "500 to 600": [6.1, 0.295, 3.3, 0.37, 4.2], "600 to 700": [6.1, 0.381, 3.5, 0.35, 5.2], "700 to 800": [7.6, 0.284, 2.6, 0.31, 7.0], "800 to 900": [5.8, 0.163, 0.9, 0.21, 7.9], "900 to 1000": [3.1, 0.072, 0.2, 0.08, 9.6], "1000 to 1100": [7.6, 0.168, 0.7, 0.17, 30.5], "1100 to 1200": [7.0, 0.262, 0.7, 0.2, 15.3], "1200 to 1300": [2.2, 0.255, 0.2, 0.11, 3.3]}}, "dielectric_response": {"method": "Perturbation theory in r²SCAN+rVV10 by our DFT code, on a shifted 2×2×2 mesh, with the ions' part from the harmonic modes at Γ. One soft mode can dominate that part in a cell, so these are medians over every cell.", "known_error": "These weren't themselves checked against measurements. In 356 oxide cells both constants were a median 2% above those of a method in VASP, whose static constant erred by about 25% against measured oxides. That one was 1.6 to 1.8 times too high for five of nine films with much La or Zr, and only 0.4 to 0.6 of the four highest measured constants, those of Nb₂O₅, SrTa₂O₆, LaLuO₃ and a bismuth borate.", "electronic_dielectric_constant": 2.25, "static_dielectric_constant": 4.35, "mean_born_charges_e": {"Al": 2.64, "O": -1.62, "Si": 3.17}}, "run_times": ["r²SCAN+rVV10 relaxation, perturbation theory with a field and Allen–Feldman sums in our DFT code, 6 runs (98 to 103 atoms): 398 to 665 s each on 16 vCPUs (AMD EPYC)."]}